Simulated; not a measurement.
{"formula": "NaU3O8", "space_group": "P-62m", "property": "magnetic ground state among collinear orders", "method": {"name": "r²SCAN+U (U = 1 eV on uranium)", "program": "dft", "known_error": "On oxides and halides of Ce and uranium we have tested it on only two measured magnets, which are too few to give its error."}, "notes": ["The moments are spins alone, and a site's is that within a sphere whose radius is about 0.4 of its atom's shortest bond.", "A label such as O3 counts that element's sites, in the structure's order.", "The values with spin–orbit coupling rest on a further run, with no atom moved and the spins started along c. All the others leave it out. A small change in an actinide's spin doesn't show that the coupling matters little.", "The moments on uranium are the spins alone, without the orbital moment, which opposes the spin and is usually as large or larger. The real moments on uranium, and their order, may be quite different, or they may vanish.", "In our tests on UO₂, CeO₂ and CeF₃, the gap in r²SCAN+U was about 1 to 3 eV too narrow (against the measured gaps in Chen and Kaltsoyannis, J. Phys. Chem. C 126, 11426, 2022; Lukens et al., Chemical Science, 2023; and Itoh et al., Journal of Luminescence, 2009).", "With spin–orbit coupling a gap in r²SCAN+U is usually too narrow, so it needn't be nearer the real one than the gap without."], "caution": "Some of these results are doubtful; see the notes after them.", "structure": {"cell": {"a": 6.904, "c": 4.212}, "sites": [["Na", "1a", 0, 0, 0], ["U", "3g", 0.3596, 0, 0.5], ["O", "2d", "1/3", "2/3", 0.5], ["O", "3f", 0.3439, 0, 0], ["O", "3g", 0.7604, 0, 0.5]], "relaxed_in": "r²SCAN+U (U = 1 eV on uranium)", "starting_structure": "a calculated one from the Materials Project"}, "values": {"magnetic_order": "antiferromagnetic", "kind_of_order_is_decided_in_this_method": true, "net_moment_μB_per_formula_unit": 0.0, "site_moments_μB": {"U": [0.9, -0.9], "O3": [0.05, -0.05, 0.0]}, "with_spin_orbit": {"sizes_of_spin_moments_μB": {"U": 0.84}}, "without_it_on_the_same_k_points": {"sizes_of_spin_moments_μB": {"U": 0.9}}, "list_of_orders": [{"order": "the ground state's order (spins opposed in 2/3 of the U–U pairs at 3.84 Å, all at 4.21 Å and 2/3 at 4.30 Å)", "energy_meV_per_magnetic_atom": -11.7}, {"order": "spins opposed in 1/3 of the U–U pairs at 3.84 Å, all at 4.21 Å and 2/3 at 4.30 Å", "energy_meV_per_magnetic_atom": -10.3}, {"order": "spins opposed in 2/3 of the U–U pairs at 3.84 Å, all at 4.21 Å and none at 4.30 Å", "energy_meV_per_magnetic_atom": -9.5}, {"order": "spins opposed in none of the U–U pairs at 3.84 Å, all at 4.21 Å and none at 4.30 Å", "energy_meV_per_magnetic_atom": -6.5}, {"order": "parallel spins", "energy_meV_per_magnetic_atom": 0}]}, "ground_state": {"method": "r²SCAN+U", "program": "dft", "energy_above_hull_meV_per_atom": 16}, "notes_on_the_results": {"notes": ["By their coarse meshes of k-points, the list's energies can be several meV off.", "Another structure of this formula, one built by analogy in space group Cmmm, lies 12 meV per atom below the crystal.", "Spins are opposed in 2/3 of the U–U pairs at 3.84 Å and in all at 4.21 Å. The pairs that O bridges at over 140° are U–O–U at 4.21 Å (174°), all opposed; and U–O–U at 4.30 Å (158°), 2/3 opposed.", "This is the lowest state found from nine collinear starts. The list's distances and energies, per U, are from rougher runs with fewer k-points, on the structure relaxed from parallel spins. With the full k-points, and relaxed only where that promised a gain, this state lies 11.8 meV per U below parallel spins. Relaxing this order promised next to no gain, so its structure is the one to which the parallel start relaxed. The list leaves out further states, from −5.2 up.", "The electrons with a U may settle in several states, and this is the lowest that a search found in this cell."]}}